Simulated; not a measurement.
{"material": "amorphous Si₄O₅N₂", "defect": "Cl in place of N", "method": "These results are calculated by density functional theory, in the hybrid HSE06 unless a key names another functional. The film is modelled by 6 periodic cells, with no surface, which were chosen from 32 for a low energy, a wide gap and few dangling bonds. First learned NEP potentials quenched them from the melt at about 4 K/ps and a chosen density, with springs against gas molecules, and the learned PET-MAD-S 1.6 annealed those. r²SCAN then aged each by keeping whichever of over 100 local disturbances lowered it, and r²SCAN+rVV10 relaxed it to zero stress. Plain r²SCAN then relaxed its atoms once more. Each site is a random N atom of a cell. The film only relaxes about the defect, and isn't melted or annealed with it, so an impurity that was there during growth may be bonded otherwise. Our plane-wave PAW DFT code relaxed each charge at fixed volume and spin, first in r²SCAN (500 eV) from distorted starts and from the neighbouring charges' structures, and then in HSE06 (450 eV) from the best of those, at the k-point (¼, ¼, ¼), with Γ too for the band edges. Spin–orbit coupling and zero-point motion are left out. Charged cells have Kumagai and Oba's correction, and vertical levels that of Gake et al., both in our own code, with the film's dielectric constants from perturbation theory in r²SCAN, at Γ in one to three of its cells. A carrier that is trapped away from the defect gets a point charge of its own, even in a neutral cell. Where such a neutral has one pair and no spin, the defect's point charge is shifted by the dipole of the ions' moves. With a distant carrier the correction is rough, and can be off by more than the error stated below.", "known_error": "In our tests, mostly on vacancies, H and main-group guests in oxides and nitrides, a site's thermodynamic level in HSE06 moved by 0.05 eV in VASP at the same structures (root mean square), by 0.2 in a cell four times as large, and by 0.2 with 60% more starts, which moved a mean of six sites by 0.1. Most hardly moved, and a few by 1 eV or more. Those starts moved HSE06's vertical levels by 0.4 eV, and formation energies in both HSE06 and r²SCAN by 0.2, apart from two sites in Si₃N₄. Where we compared them, HSE06's gaps of such cells lay from about 1.5 eV under measured ones (SiO₂ and AlN) to about 1 over (Nb₂O₅), so whether a level near an edge is in a real film's gap isn't settled.", "check_against_measurements": "We found no measured level of an identified defect in an amorphous nitride. In HSE06, eleven vertical levels in amorphous oxides were 0.9 eV from measured absorption, photoemission and detrapping energies (root mean square), which misses our bar of 0.6, though an absorption also has the attraction that these leave out. The error in a change was 1.2 eV, against 2.1 for predicting none. HSE06's thermodynamic levels in two silicate glasses failed against redox potentials in melts: under 80% of pairs were in order, and changes were worse than predicting none. A melt compensates each charge and these cells don't, and the errors follow the defect's charge, by about 1 eV for each unit.", "warnings": ["Some of these results are doubtful; see the notes after them."], "definitions": "A level is the Fermi level at which two relaxed charges are equal in energy, whatever barrier lies between them. A vertical level keeps the atoms of its first charge, and has no attraction between electron and hole. Each method's edges are its own highest filled and lowest empty levels of the same cell with nothing added. They can be tail states, and they and the film's own traps can lie on the miscoordinated atoms that a fast quench leaves. U is the level at which a charge gains an electron less that at which it loses one. It is given only at sites where every carrier is on or beside the defect, so its mean needn't be the difference of the mean levels. A carrier counts as spread if under about half of it lies in a sphere of 15 atoms' volume. So small a cell can't hold a shallow, hydrogen-like state. A state with no unpaired electron is spin-restricted. Each method has its own state of each charge, which is the lowest that it found before any correction, except that one with a spread carrier has to be 0.7 eV lower to count, and one with a carrier trapped elsewhere 0.5 eV. Charges that weren't tried can be lower, as the film itself can trap further carriers. A bond is any contact within 0.45 Å of the covalent radii's sum that no third atom bridges at over 80°. But two cations, or two anions, that have two N or O neighbours in common count as bonded only if they share a filled orbital near the gap. Formation energies have the Fermi level at the method's own valence edge, and exchange atoms with Cl₂ molecules and N₂ molecules. They leave out what the glass itself gained, where undoing the defect shows a gain. An atom's spin or share is that in its Voronoi cell. Where a state lists contacts between the film's cations, two that have an N or O neighbour in common appear only if they share a filled orbital near the gap. A real bond can be missing from that list.", "charges_tried": ["+2", "+1", "0", "−1"], "site": "6 of 6", "place_angstrom": [8.12, 10.41, 4.03], "bonds_of_the_N_that_was_there_in_r2scan": "Si at 1.69, Si at 1.72, Si at 1.77 Å", "the_host_cells_atoms_by_number_of_bonds_in_r2scan": {"N": {"2": 1, "3": 19}, "O": {"2": 50}, "Si": {"3": 1, "4": 39}}, "structure_before_relaxing_made_from_the_r2scan_host": {"lattice_angstrom": [[11.639, 0.125, -0.219], [0.125, 11.409, -0.137], [-0.219, -0.137, 11.221]], "positions_angstrom": {"N1": [9.36, 0.56, 6.52], "N2": [5.11, 6.68, 9.82], "N3": [4.92, 9.62, 1.82], "N4": [10.39, 4.58, 4.05], "N5": [7.69, 3.04, 0.42], "N6": [8.94, 5.2, 1.93], "N7": [-0.1, 7.8, 9.24], "N8": [3.77, 2.01, 8.81], "N9": [6.03, 2.82, 7.15], "N10": [2.62, 10.43, 1.35], "N11": [6.72, 1.04, 2.52], "N12": [0.15, 7.5, 0.45], "N13": [10.82, 1.34, 8.37], "N14": [5.14, 2.8, 1.83], "N15": [5.77, 8.65, 4.25], "N16": [9.09, 8.79, 10.3], "N17": [6.52, 9.17, 8.76], "N18": [7.24, 10.09, 6.27], "N19": [10.32, 3.21, 6.05], "O20": [1.63, 0.79, 9.92], "O21": [9.0, 10.52, 8.47], "O22": [10.14, 2.74, 1.54], "O23": [1.78, 6.83, 2.58], "O24": [3.99, 0.15, 11.02], "O25": [11.39, 1.98, 3.76], "O26": [6.8, 8.66, 0.02], "O27": [10.94, 6.97, 2.81], "O28": [6.47, 1.94, 9.36], "O29": [1.51, 8.33, 7.02], "O30": [6.81, 4.61, 9.1], "O31": [7.72, 3.83, 5.15], "O32": [6.71, 7.11, 2.31], "O33": [9.65, 4.24, 10.77], "O34": [1.25, 3.5, 5.06], "O35": [3.26, 4.7, 9.05], "O36": [4.26, 7.05, 2.67], "O37": [3.21, 3.71, 6.64], "O38": [8.88, 7.87, 1.41], "O39": [0.13, 2.66, 10.81], "O40": [3.54, 6.96, 7.78], "O41": [3.2, 2.75, 0.05], "O42": [8.24, 10.43, 1.23], "O43": [1.72, 5.82, 6.23], "O44": [9.09, 5.71, 6.29], "O45": [4.17, 9.08, 10.32], "O46": [1.31, 2.94, 8.44], "O47": [11.62, 4.85, 1.42], "O48": [5.34, 0.11, 7.84], "O49": [7.44, 6.06, 0.03], "O50": [4.67, 9.39, 6.62], "O51": [8.29, 7.85, 5.11], "O52": [3.16, 5.06, 4.18], "O53": [0.12, 10.09, -0.1], "O54": [5.31, 2.63, 4.48], "O55": [4.01, 0.62, 3.23], "O56": [0.45, 9.22, 2.4], "O57": [0.14, 0.42, 1.9], "O58": [3.25, 4.86, 1.61], "O59": [8.62, 7.87, 7.78], "O60": [3.39, 7.6, 5.29], "O61": [9.38, 0.69, 2.84], "O62": [10.71, 7.83, 6.32], "O63": [7.2, 1.27, 5.3], "O64": [5.22, 4.52, -0.13], "O65": [11.38, 10.12, 7.49], "O66": [0.38, 5.12, 10.25], "O67": [3.37, 9.87, 4.19], "O68": [2.34, 6.84, 10.17], "O69": [8.63, 2.96, 8.0], "Si70": [11.46, 4.39, -0.17], "Si71": [0.51, 1.89, 9.44], "Si72": [4.17, 3.78, 0.84], "Si73": [3.1, 5.95, 2.8], "Si74": [10.68, 1.49, 2.4], "Si75": [2.38, 4.53, 5.5], "Si76": [6.56, 2.73, 5.54], "Si77": [10.83, 8.68, 10.42], "Si78": [4.06, 10.2, 0.36], "Si79": [3.13, 1.33, 10.28], "Si80": [7.97, 6.51, 1.48], "Si81": [9.78, 2.12, 7.2], "Si82": [5.96, 10.03, 7.37], "Si83": [7.32, 9.12, 4.83], "Si84": [7.12, 3.17, 8.47], "Si85": [9.25, 4.4, 5.37], "Si86": [10.52, 5.41, 2.57], "Si87": [3.54, 6.28, 9.24], "Si88": [11.34, 3.29, 4.67], "Si89": [5.46, 8.11, 2.62], "Si90": [0.43, 7.6, 2.13], "Si91": [8.14, 11.36, 5.52], "Si92": [6.05, 5.34, 10.33], "Si93": [9.06, 3.79, 0.85], "Si94": [4.32, 8.9, 5.12], "Si95": [8.29, 9.09, 8.79], "Si96": [2.52, 7.18, 6.57], "Si97": [2.87, 3.36, 8.21], "Si98": [8.32, 9.03, 0.45], "Si99": [0.73, 6.69, 10.3], "Si100": [0.03, 8.41, 7.64], "Si101": [8.13, 11.3, 2.59], "Si102": [9.18, 7.32, 6.36], "Si103": [0.88, 10.41, 1.33], "Si104": [5.59, 8.34, 9.97], "Si105": [10.26, 11.23, 7.73], "Si106": [6.69, 2.3, 1.39], "Si107": [5.2, 1.7, 3.16], "Si108": [5.31, 1.65, 8.22], "Si109": [3.7, 10.49, 2.74], "Cl110": [8.12, 10.41, 4.03]}}, "gap_in_hse06_ev": 5.7, "gap_in_r2scan_ev": 4.69, "levels": [{"charges": "+2/+1", "above_valence_edge_in_hse06_ev": 2.55, "below_conduction_edge_in_hse06_ev": 3.15, "above_valence_edge_in_r2scan_ev": 1.72, "notes_on_hse06": ["Here the spin changes on the atoms beside the Cl, and hardly on the Cl itself."]}, {"charges": "+1/0", "above_valence_edge_in_hse06_ev": 0.97, "below_conduction_edge_in_hse06_ev": 4.73, "above_valence_edge_in_r2scan_ev": 0.37, "notes_on_hse06": ["Here a carrier lies mainly on the film's atoms beyond the defect's first neighbours at charge 0, in a trap that the film has anyway or that the defect made."]}, {"charges": "0/−1", "above_valence_edge_in_hse06_ev": null, "below_conduction_edge_in_hse06_ev": null, "above_valence_edge_in_r2scan_ev": 3.68, "notes_on_hse06": ["Here there is no value, as our model of point charges can't reliably place the carriers of charge −1."]}, {"charges": "+2/0", "above_valence_edge_in_hse06_ev": 1.76, "below_conduction_edge_in_hse06_ev": 3.94, "above_valence_edge_in_r2scan_ev": 1.04, "notes_on_hse06": ["Here a carrier lies mainly on the film's atoms beyond the defect's first neighbours at charge 0, in a trap that the film has anyway or that the defect made."]}], "vertical_levels": [{"from_charge": "+1", "to_charge": "+2", "above_valence_edge_in_hse06_ev": -0.56, "below_conduction_edge_in_hse06_ev": 6.26, "notes_on_hse06": ["Here it lies within the valence band."]}, {"from_charge": "+1", "to_charge": "0", "above_valence_edge_in_hse06_ev": 3.16, "below_conduction_edge_in_hse06_ev": 2.54}], "states_in_hse06": [{"charge": "+2", "unpaired_electrons": 0, "lowest_of_the_charges_tried_at_fermi_levels": "unknown, as one charge has no reliable energy", "formation_energy_in_hse06_ev": -1.12, "formation_energy_in_r2scan_ev": 0.2, "correction_included_in_hse06_ev": 1.36, "bonds_of_the_added_Cl": "Si at 2.12, Si at 2.20 Å", "other_minima": [{"uncorrected_energy_over_this_in_hse06_ev": 0.18, "unpaired_electrons": 0}], "unpaired_electrons_tried_in_either_method": [0], "starts": {"HSE06": 2, "r²SCAN": 11}, "largest_force_ev_per_angstrom": 0.024, "relaxed_positions_of_atoms_that_moved_over_0.15_angstrom": {"N1": [9.07, 0.73, 6.87], "N8": [3.91, 1.88, 8.7], "N9": [6.23, 2.89, 7.12], "O28": [6.6, 2.09, 9.37], "O31": [7.84, 3.7, 5.05], "O32": [6.76, 7.22, 2.45], "O35": [3.39, 4.62, 8.97], "O41": [3.29, 2.75, -0.08], "O42": [8.18, 10.54, 0.97], "O44": [9.13, 5.57, 6.36], "O48": [6.08, 0.25, 7.63], "O50": [4.58, 9.66, 6.63], "O51": [8.11, 7.58, 5.25], "O59": [8.5, 7.7, 7.86], "O62": [10.56, 7.84, 6.36], "O63": [7.05, 1.13, 5.27], "O69": [8.8, 3.2, 8.13], "Si81": [9.84, 2.22, 7.35], "Si83": [7.22, 8.86, 4.94], "Si84": [7.25, 3.34, 8.5], "Si91": [7.68, 11.61, 6.32], "Si94": [4.21, 9.02, 5.16], "Si101": [8.11, 11.46, 2.27], "Si102": [9.11, 7.16, 6.47], "Si108": [5.52, 1.75, 8.21], "Cl110": [8.61, 9.86, 3.7]}}, {"charge": "+1", "unpaired_electrons": 1, "carriers": "on or beside the defect", "lowest_of_the_charges_tried_at_fermi_levels": "unknown, as one charge has no reliable energy", "formation_energy_in_hse06_ev": 1.43, "formation_energy_in_r2scan_ev": 1.92, "correction_included_in_hse06_ev": 0.39, "bonds_of_the_added_Cl": "Si at 2.07 Å", "atoms_with_most_spin": [{"atom": "Si101", "spin": 0.36, "from_the_added_atom_angstrom": 2.8, "bonds": "O at 1.58, O at 1.61, N at 1.71 Å"}, {"atom": "Si91", "spin": 0.22, "from_the_added_atom_angstrom": 3.0, "bonds": "O at 1.57, N at 1.67, N at 1.70 Å"}, {"atom": "Cl110", "spin": 0.13}], "unpaired_electrons_tried_in_either_method": [1], "starts": {"HSE06": 1, "r²SCAN": 18}, "largest_force_ev_per_angstrom": 0.012, "relaxed_positions_of_atoms_that_moved_over_0.15_angstrom": {"N16": [9.13, 9.05, 10.43], "N18": [7.25, 10.09, 6.08], "O21": [9.06, 10.31, 8.26], "O22": [10.03, 2.64, 1.6], "O29": [1.26, 8.17, 6.82], "O40": [3.38, 7.07, 7.8], "O42": [8.01, 10.36, 1.42], "O44": [9.23, 5.55, 6.54], "O48": [5.44, 0.17, 7.69], "O51": [7.72, 7.43, 5.81], "O59": [8.56, 7.57, 8.28], "O61": [9.41, 0.51, 2.91], "O62": [10.33, 7.95, 6.51], "Si83": [7.26, 8.74, 5.02], "Si102": [8.98, 7.11, 6.79], "Cl110": [8.97, 9.12, 3.92]}}, {"charge": "0", "unpaired_electrons": 0, "carriers": "some trapped elsewhere in the film", "lowest_of_the_charges_tried_at_fermi_levels": "unknown, as one charge has no reliable energy", "formation_energy_in_hse06_ev": 2.4, "formation_energy_in_r2scan_ev": 2.28, "correction_included_in_hse06_ev": 0.0, "bonds_of_the_added_Cl": "Si at 2.03 Å", "shortest_new_or_shortened_unbridged_contacts_between_the_films_cations": ["Si91–Si101 at 2.46 Å"], "trapped_pairs": [{"what": "a pair of electrons", "mainly_on": [{"atom": "Si101", "share": 0.17, "from_the_added_atom_angstrom": 3.1, "bonds": "O at 1.61, O at 1.65, N at 1.75, Si at 2.46 Å"}, {"atom": "Si91", "share": 0.14, "from_the_added_atom_angstrom": 3.2, "bonds": "O at 1.60, N at 1.74, N at 1.74, Si at 2.46 Å"}]}], "unpaired_electrons_tried_in_either_method": [0, 2], "starts": {"HSE06": 1, "r²SCAN": 28}, "largest_force_ev_per_angstrom": 0.019, "relaxed_positions_of_atoms_that_moved_over_0.15_angstrom": {"N7": [-0.13, 7.97, 9.32], "N11": [6.82, 1.17, 2.63], "N16": [9.13, 9.22, 10.54], "N18": [7.26, 10.12, 6.02], "O21": [9.11, 10.27, 8.25], "O25": [11.15, 1.92, 3.86], "O29": [1.19, 8.11, 6.85], "O34": [1.23, 3.44, 4.9], "O38": [8.93, 7.75, 1.26], "O40": [3.35, 7.05, 7.79], "O42": [7.91, 10.18, 1.74], "O44": [9.19, 5.59, 6.6], "O48": [5.41, 0.17, 7.68], "O51": [7.54, 7.45, 6.13], "O53": [0.25, 10.21, 0.01], "O54": [5.33, 2.79, 4.47], "O57": [0.34, 0.51, 2.04], "O59": [8.59, 7.55, 8.49], "O61": [9.51, 0.39, 2.55], "O62": [10.25, 7.96, 6.63], "O63": [7.07, 1.33, 5.42], "O65": [11.49, 10.19, 7.35], "O66": [0.27, 5.23, 10.25], "Si77": [10.85, 8.86, 10.55], "Si82": [6.07, 10.09, 7.28], "Si83": [7.25, 8.67, 5.11], "Si91": [8.14, 11.45, 5.31], "Si95": [8.31, 9.09, 9.01], "Si96": [2.38, 7.12, 6.53], "Si98": [8.28, 9.08, 0.62], "Si100": [-0.14, 8.45, 7.67], "Si101": [8.16, 11.36, 2.86], "Si102": [8.9, 7.12, 6.97], "Si103": [0.99, 10.46, 1.45], "Cl110": [8.95, 8.63, 4.0]}}, {"charge": "−1", "unpaired_electrons": 1, "carriers": "some trapped elsewhere in the film", "lowest_of_the_charges_tried_at_fermi_levels": "unknown, as one charge has no reliable energy", "formation_energy_in_r2scan_ev": 5.97, "bonds_of_the_added_Cl": "Si at 2.03 Å", "shortest_new_or_shortened_unbridged_contacts_between_the_films_cations": ["Si91–Si101 at 2.45 Å"], "atoms_with_most_spin": [{"atom": "Si106", "spin": 0.62, "from_the_added_atom_angstrom": 6.1, "bonds": "N at 1.61, N at 1.79, N at 1.80 Å"}], "trapped_pairs": [{"what": "a pair of electrons", "mainly_on": [{"atom": "Si101", "share": 0.18, "from_the_added_atom_angstrom": 3.1, "bonds": "O at 1.62, O at 1.66, N at 1.70, Si at 2.45 Å"}, {"atom": "Si91", "share": 0.17, "from_the_added_atom_angstrom": 3.2, "bonds": "O at 1.60, N at 1.75, N at 1.75, Si at 2.45 Å"}]}], "other_minima": [{"uncorrected_energy_over_this_in_hse06_ev": 0.59, "unpaired_electrons": 1, "carriers": "on or beside the defect"}], "unpaired_electrons_tried_in_either_method": [1], "starts": {"HSE06": 3, "r²SCAN": 19}, "largest_force_ev_per_angstrom": 0.023, "relaxed_positions_of_atoms_that_moved_over_0.15_angstrom": {"N7": [-0.11, 7.98, 9.33], "N9": [5.96, 2.96, 7.14], "N10": [2.74, 10.49, 1.45], "N11": [6.87, 1.14, 2.62], "N14": [5.16, 2.66, 1.7], "N15": [5.77, 8.51, 4.29], "N16": [9.16, 9.22, 10.55], "N18": [7.28, 10.12, 6.02], "O21": [9.11, 10.28, 8.26], "O25": [11.16, 1.91, 3.87], "O29": [1.18, 8.11, 6.84], "O34": [1.24, 3.45, 4.88], "O35": [3.24, 4.72, 8.89], "O37": [3.16, 3.58, 6.55], "O38": [8.95, 7.73, 1.24], "O40": [3.33, 7.08, 7.82], "O42": [7.95, 10.13, 1.76], "O44": [9.22, 5.61, 6.61], "O48": [5.42, 0.17, 7.66], "O51": [7.54, 7.45, 6.16], "O53": [0.28, 10.2, 0.03], "O54": [5.4, 2.84, 4.4], "O55": [4.24, 0.64, 3.36], "O56": [0.58, 9.23, 2.49], "O57": [0.36, 0.51, 2.06], "O59": [8.6, 7.56, 8.51], "O61": [9.55, 0.33, 2.57], "O62": [10.24, 7.98, 6.64], "O63": [7.09, 1.35, 5.46], "O65": [11.5, 10.2, 7.37], "O66": [0.22, 5.23, 10.26], "Si77": [10.88, 8.87, 10.56], "Si82": [6.08, 10.1, 7.28], "Si83": [7.26, 8.66, 5.12], "Si91": [8.15, 11.45, 5.3], "Si95": [8.32, 9.1, 9.03], "Si98": [8.3, 9.07, 0.63], "Si100": [-0.13, 8.46, 7.69], "Si101": [8.16, 11.37, 2.85], "Si102": [8.91, 7.13, 6.98], "Si103": [1.02, 10.47, 1.47], "Si106": [6.64, 1.91, 1.01], "Si107": [5.37, 1.81, 3.13], "Si109": [3.87, 10.56, 2.81], "Cl110": [8.96, 8.59, 4.02]}}], "notes_on_the_results": {"warnings": ["HSE06 often shares a hole between two O in silica, as at five of our six sites of Al there, where spin resonance finds it on one.", "In Si₃N₄, in both HSE06 and r²SCAN, a longer search lowered a few sites of defects in place of N by 2 eV or more, as the network rebonded about them, so these formation energies are the least settled."]}}